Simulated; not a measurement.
{"property": "adsorption energy", "adsorbate": "EtOH", "adsorbate_name": "ethanol", "adsorbate_formula": "C2H6O", "surface": "bare monoclinic ZrO₂(001)", "series": ["Adsorption of water and the alcohols, ROH, on bare monoclinic ZrO₂(001), changing the group R", "Adsorption of EtOH on monoclinic ZrO₂(001), changing how the surface is ended"], "definition": "The energy of the slab with one adsorbate, less those of the relaxed clean slab and the free adsorbate, so that a negative one means binding. It has no zero-point, thermal or spin–orbit term.", "method": "Plane-wave PAW DFT, with a dipole correction and Gaussian smearing of 0.01 eV, extrapolated to none. r²SCAN+rVV10 relaxed the slabs at a cutoff of 570 eV with the Γ point. rev-vdW-DF2, RPBE-D3, HSE06-D3 and ωB97M-V are self-consistent single points on those structures, at 510 eV (570 for ωB97M-V). D3 is the dftd3 library's, with zero damping for RPBE and Becke–Johnson damping for HSE06. The free adsorbate is in a box, at Γ, relaxed from a conformer that the learned potential OrbMol chose. The DFT code's cutoffs are the middle of a smooth edge, and its single points have its search for lower electronic states. The slab's runs have no spin, and that with the adsorbate was tested for a magnetic state.", "slab": "The slab was cut from the bulk crystal, with 4 trilayers, of which the lowest is held. Its back is bare and relaxed. Its cell has 64 O and 32 Zr, and one adsorbate on one side, which is 0.93 per nm².", "search": "The learned potential PET-MAD with D3 proposed poses from 80 starts and 48 further moves, and a second search proposed other sites for a product. DFT took a few steps in 13 trials, and went on to relax 6. The search was for the whole molecule, and didn't look for its reactions, whose products may lie much lower. Starts were put in contact, so a barrier may lie between the gas and a structure here.", "known_errors": "Against 25 measured energies of small molecules on bare MgO, TiO₂ and ZnO, r²SCAN+rVV10 passed our check. It missed them by 0.12 eV on average (20% of their mean), always binding too strongly, and changes between like cases by 0.08 eV (23%). The other methods' errors in the energies were 9% in rev-vdW-DF2, 17% in RPBE-D3, 24% in HSE06-D3 and 19% in ωB97M-V. In 76 adsorptions of molecules on silicon and, less often, its oxide and nitride, mostly weak ones, the mean differences from our values corrected to CCSD(T) were 8% (0.05 eV) for r²SCAN+rVV10, 10% for rev-vdW-DF2, 12% for ωB97M-V, 15% for RPBE-D3 and 17% for HSE06-D3. In 70 random cases, two searches that were at least as thorough as this one differed by over 0.05 eV in five (by up to 1.2 eV, or about 50%), and in a sixth only one of them found a minimum with the molecule whole. So a lower structure is missed in a few per cent or more. In 25 cases, 1.3 to 2 times the area moved the energy by 0.02 eV on average (1%), and 0.19 at most. In 27 cases on nine crystalline faces, a slab half as thick again moved it by 0.01 eV on average (1%) and 0.08 at most, but on rutile TiO₂(110) the thickness moved it by up to 0.3 eV (12%).", "notes": ["The energies here count from a higher, metastable form."], "adsorption_energy_eV": {"r²SCAN+rVV10": -1.78, "rev-vdW-DF2": -1.57, "RPBE-D3": -1.29, "HSE06-D3": -1.71, "ωB97M-V": -1.8}, "agreement": "The 5 functionals agree on the sign. They span 0.51 eV, or 29% of r²SCAN+rVV10's value.", "lower_product_from_another_start": {"about": "So in r²SCAN+rVV10 the whole adsorbate is at best metastable. The barrier to this wasn't calculated and may be high, and other products may lie lower.", "binding": "It is split into C2H5O (bonded to the surface's Zr) and H (bonded to the surface's O). Within the adsorbate 1 O–H bond opened. Within the slab 1 Zr–O bond opened and 1 Zr–O bond formed.", "energy_from_the_same_zero_eV": {"r²SCAN+rVV10": -2.7, "rev-vdW-DF2": -2.42, "RPBE-D3": -2.17, "HSE06-D3": -2.84, "ωB97M-V": -2.82}}, "log10_of_the_desorption_rate_per_s": {"about": "Only an estimate, which takes the binding energy for the barrier. Its prefactor of 1e16 per second is assumed, and could be off by two or three powers of ten. Each 0.1 eV of error in the energy is about another, and r²SCAN+rVV10 mostly binds too strongly, so the true rate is probably higher, and may lie outside the range. A reaction may come first.", "150 °C": {"r²SCAN+rVV10": -5, "range_over_the_functionals": [-5, 1]}, "300 °C": {"r²SCAN+rVV10": 0, "range_over_the_functionals": [0, 5]}}, "in_r²SCAN+rVV10": {"geometry": {"about": "A bond here is a distance within 0.4 Å of the sum of two covalent radii, or 0.3 Å with H.", "binding": "Its O is bonded to 2 Zr of the surface. It donates 1 hydrogen bond.", "bonds_to_the_surface": {"adsorbate O (which had bonds to 1 C and 1 H) to surface Zr (which had bonds to 5 O)": {"ang": [2.35], "bond_index_ICOBI": [0.27]}, "adsorbate O (which had bonds to 1 C and 1 H) to surface Zr (which had bonds to 6 O)": {"ang": [2.46], "bond_index_ICOBI": [0.2]}}, "hydrogen_bonds_ang": [{"adsorbate O–H···O": 1.72}], "height_of_its_lowest_O_over_the_outermost_O_ang": 0.8, "its_most_changed_bonds_free_and_adsorbed_ang": {"O–H": [[0.96, 1.002]], "C–O": [[1.426, 1.461]], "C–H": [[1.098, 1.086], [1.098, 1.092], [1.09, 1.091], [1.09, 1.091]]}, "angles_free_and_adsorbed_deg": {"at its bonded O": [[108.3], [110.4]]}, "largest_move_in_the_slab_but_for_H_ang": {"O": 0.14}, "shortest_distance_to_its_periodic_images_ang": 7.91}, "parts_of_the_energy_eV": {"straining_the_slab": 0.27, "straining_the_adsorbate": 0.1, "joining_the_two_in_those_shapes": -2.15}, "rVV10's_term_within_the_whole_eV": -0.28, "bader_charges_e": {"net_on_the_adsorbate's_atoms": 0.03, "at_its_closest_bonds_before_and_after": {"surface Zr (which had bonds to 5 O)": [2.61, 2.65], "adsorbate O (which had bonds to 1 C and 1 H)": [-1.11, -1.24], "surface Zr (which had bonds to 6 O)": [2.63, 2.64]}}, "dipole_of_the_free_adsorbate_debye": 1.54, "shift_of_the_vacuum_level_on_adsorption_eV": -0.82, "structure": {"about": "In Å, from the slab's nearest atom, with z along the outward normal.", "cell_ang": [[10.255, 0.0, 0.0], [0.0, 10.464, 0.0], [0.0, 0.0, 31.0]], "adsorbate": ["C 0.67 3.26 2.87", "C -0.43 2.85 1.94", "O 0.12 2.44 0.65", "H 1.22 4.11 2.47", "H 1.38 2.44 3.04", "H 0.25 3.55 3.83", "H -1.02 2.00 2.31", "H -1.10 3.67 1.70", "H 0.46 1.50 0.70"], "nearest_atoms_of_the_slab": ["O 0.00 0.00 0.00", "Zr 1.16 3.88 -0.89", "Zr -1.27 1.39 -1.09", "O -0.07 5.22 -0.02", "O -2.57 2.66 -0.27", "O 0.33 2.39 -2.09", "O 2.80 2.63 -0.33", "Zr 1.18 -1.30 -0.95", "O 2.47 -0.04 -1.73", "O 0.07 -0.31 -2.64"]}}, "orbital_levels_from_the_vacuum_eV": {"about": "A thin slab's edges differ from a thick crystal's, and may be those of either face. An empty level within 1.2 eV of the vacuum is left out.", "r²SCAN+rVV10": {"clean_slab_over_the_whole_zone": {"highest_filled": -7.34, "lowest_empty": -3.36}, "free_adsorbate": {"highest_filled": -6.51}, "with_the_adsorbate_on_the_mesh": {"highest_filled": -6.53, "lowest_empty": -2.53, "shares_of_those_on_the_adsorbate": [0.0, 0.0]}}, "HSE06": {"clean_slab_over_the_whole_zone": {"highest_filled": -8.05, "lowest_empty": -2.99}, "free_adsorbate": {"highest_filled": -7.46}, "with_the_adsorbate_on_the_mesh": {"highest_filled": -7.24, "lowest_empty": -2.16, "shares_of_those_on_the_adsorbate": [0.0, 0.0]}}}, "runs_below": "They are those on the slab with its adsorbate, and any that ran out of memory. The references' had like inputs, and are left out with their warnings. The first steps were stopped after six on purpose, which the DFT code can call a failure.", "run_times": ["search for poses with the learned potential PET-MAD-S 1.6.0 and D3 (105 atoms): 926 s on 16 vCPUs (Intel Xeon).", "r²SCAN+rVV10 first steps from several poses in the DFT code, 4 runs (105 atoms): 109 to 430 s each on 8 vCPUs (AMD EPYC, Intel Xeon).", "r²SCAN+rVV10 relaxation, 6 runs (105 atoms): 80 to 432 s each on 8 vCPUs (AMD EPYC, Intel Xeon).", "relaxations with a learned potential, and not DFT (105 atoms): 15 s on one shared H100.", "r²SCAN+rVV10 single point, 3 runs (105 atoms): 240 to 521 s each on 8 vCPUs (Intel Xeon).", "rev-vdW-DF2 and RPBE single points, 2 runs (105 atoms): 30 to 79 s each on 8 vCPUs (AMD EPYC, Intel Xeon).", "HSE06 single point, 2 runs (105 atoms): 354 to 574 s each on 8 vCPUs (AMD EPYC, Intel Xeon).", "ωB97M-V single point, 2 runs (105 atoms): 1,356 to 1,838 s each on 8 vCPUs (AMD EPYC)."]}